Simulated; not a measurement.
{"formula": "Ag3IrO4", "space_group": "P4_122", "property": "relaxed structure and formation energy", "method": {"name": "r²SCAN", "program": "our DFT code", "known_error": "On oxides and halides in our tests, it missed measured formation enthalpies by 0.07 eV per atom and volumes by 1% on average. Its competing phases and elements may have used any of our builds. Put on one zero, their energies agreed within 0.13 meV per atom in nine of ten, but about one magnetic run in fifty ended in another state."}, "notes": ["The values with spin–orbit coupling rest on a further run, with no atom moved and the spins started along c. All the others leave it out. In our tests on six compounds, our DFT code and VASP differed by 0.01 eV per atom on average in the coupling's effect on the formation energy.", "The hull is built from a list of measured and predicted phases of these elements, in the same method. Most of those were relaxed by a learned potential and then loosely by DFT, which in a few left the potential's cell as it was.", "In our tests the cohesive energies of 22 transition metals missed by 0.4 eV per atom on average, and a compound carries its elements' errors in proportion.", "A label such as Ag1 counts that element's sites, in the structure's order.", "The formation energy is relative to fcc Ag, fcc Ir and O₂ molecules.", "Our list of phases has no other structure of this formula, so none was compared.", "The relaxed crystal is itself among the listed phases, one from the Materials Project.", "Its gap is called direct or indirect in the zone of the magnetic cell, which is twice as large as the crystal's primitive cell and folds its bands.", "With spin–orbit coupling a gap in r²SCAN is usually too narrow, so it needn't be nearer the real one than the gap without.", "The magnetic orders were compared without spin–orbit coupling, which is strong on Ir, and can change which is lowest.", "r²SCAN can choose the wrong magnetic order, or give one to a crystal that really has none."], "caution": "Some of these results are doubtful; see the notes after them.", "values": {"formation_energy_eV_per_atom": -0.399, "energy_above_hull_meV_per_atom": 54, "cohesive_energy_eV_per_atom": 3.79, "band_gap_eV": 0.11, "gap_is_direct": true, "least_direct_gap_eV": 0.11, "density_g_per_cm3": 8.91, "volume_Å3_per_atom": 13.5, "magnetic_order": "antiferromagnetic", "kind_of_order_is_decided_in_this_method": true, "net_moment_μB_per_formula_unit": 0.0, "formation_energy_with_spin_orbit_eV_per_atom": -0.412, "band_gap_with_spin_orbit_eV": 0.0, "dimensions_of_bonding": 3, "is_polar": false, "nearest_neighbours_Å": {"Ir–O": 1.95, "Ag–O": 2.13}, "neighbours": {"Ag1": "4 O (2 at 2.37 and 2 at 2.41 Å) and 5 Ag (2 at 2.81, 2 at 3.05 and 1 at 3.14 Å)", "Ag2": "4 O (2 at 2.13 and 2 at 3.00 Å, the nearest two 155° apart) and 5 Ag (2 at 3.05, 2 at 3.11 and 1 at 3.14 Å) [2 more O at 3.30 Å]", "Ag3": "6 O (2 at 2.32, 2 at 2.48 and 2 at 2.74 Å) and 2 Ag at 3.11 Å", "Ir": "6 O (2 at 1.95, 2 at 1.97 and 2 at 1.99 Å) [IrO₆ octahedron, angles 78 to 96°]", "O1": "1 Ir at 1.95 Å and 4 Ag at 2.13 to 2.48 Å", "O2": "2 Ir at 1.97 and 1.99 Å (102° apart) and 4 Ag (1 at 2.32 and 3 at 2.74 to 3.04 Å)"}, "shortest_distances_of_other_pairs_Å": {"Ir–Ir": 3.07, "Ag–Ir": 3.39}, "lowest_mixture_of_other_formulas": [{"formula": "Ag2O", "space_group": "Pn-3m", "share_of_atoms": 0.469, "formation_energy_eV_per_atom": -0.148, "structure_is_from": "the Materials Project"}, {"formula": "Ag2Ir2O7", "space_group": "Fd-3m", "share_of_atoms": 0.344, "formation_energy_eV_per_atom": -0.6, "structure_is_from": "Alexandria"}, {"formula": "IrO2", "space_group": "P4_2/mnm", "share_of_atoms": 0.188, "formation_energy_eV_per_atom": -0.949, "structure_is_from": "the Materials Project"}], "energy_above_that_mixture_meV_per_atom": 54}, "structure": {"cell": {"a": 7.225, "c": 8.277}, "sites": [["Ag", "4a", 0, 0.186, 0], ["Ag", "4a", 0, 0.7513, 0], ["Ag", "4b", 0.5, 0.7984, 0], ["Ir", "4b", 0.5, 0.2779, 0], ["O", "8d", 0.0852, 0.3122, 0.7404], ["O", "8d", 0.3072, 0.473, 0.9858]], "relaxed_in": "r²SCAN", "before_relaxation": {"source": "a calculated one from the Alexandria database", "space_group": "P4_122", "cell": {"a": 7.641, "c": 7.907}, "sites": [["Ag", "4a", 0, 0.1941, 0], ["Ag", "4a", 0, 0.7953, 0], ["Ag", "4b", 0.5, 0.8169, 0], ["Ir", "4b", 0.5, 0.2756, 0], ["O", "8d", 0.0897, 0.3269, 0.737], ["O", "8d", 0.3114, 0.4584, 0.9944]]}}, "notes_on_the_results": {"notes": ["DFT reaches this structure both by itself and after a learned potential has taken the relaxation's first steps. No distortion of lower symmetry was looked for, except any that an order of spins or orbitals brings, so the crystal may be unstable against one.", "Through its 4 O, Ag1 shares edges with 2 Ag, and corners with 8 Ag (Ag–O–Ag 85 to 141°) and 4 Ir. Through its 4 O, Ag2 shares edges with 2 Ag and 2 Ir, and corners with 6 Ag (Ag–O–Ag 78 to 133°) and 2 Ir. Through its 6 O, Ag3 shares edges with 4 Ag and 4 Ir, and corners with 6 Ag (Ag–O–Ag 78 to 141°) and 2 Ir. Through its 6 O, Ir shares edges with 6 Ag and 2 Ir, and corners with 8 Ag.", "With spin–orbit coupling it has no gap, as the valence and conduction bands touch.", "Without a U, the gap in r²SCAN of a compound with moments on an open d shell can be several times too narrow."]}, "run_times": {"relaxation_and_ground_state": ["The learned potential PET-MAD, first guess at the structure, which DFT may not use (32 atoms): 18 s on 4 vCPUs (AMD EPYC).", "Our DFT code, r²SCAN single point, 3 runs (32 atoms): from 26 s (48 k-points, light settings) to 53 s (36 k-points, spin-polarised) on 4 vCPUs (AMD EPYC), summing to 2.0 min.", "Our DFT code, r²SCAN single point, 20 runs (spin-polarised): from 11 s (32 atoms, 48 k-points, light settings) to 5.4 min (64 atoms, 108 k-points) on 16 vCPUs, summing to 17 min.", "Our DFT code, r²SCAN relaxation, 4 runs (spin-polarised): from 41 s (32 atoms, 36 k-points, 7 steps) to 3.8 min (32 atoms, 5×5×5 k-mesh, 16 steps) on 16 vCPUs, summing to 7.3 min.", "Our DFT code, r²SCAN single point with band energies, 4 runs (64 atoms, spin-polarised): from 80 s (3×3×3 k-mesh, bands at 12 k-points) to 3.0 min (108 k-points, bands at 25 k-points) on 16 vCPUs, summing to 8.8 min.", "Our DFT code, r²SCAN+SOC single point with band energies (64 atoms, 3×3×3 k-mesh, bands at 12 k-points): 3.1 min on 16 vCPUs (AMD EPYC).", "Together these used 9.7 vCPU-hours."]}}